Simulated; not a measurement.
{"formula": "WMo2Ru5", "space_group": "Fmm2", "property": "relaxed structure and formation energy", "method": {"name": "r²SCAN", "program": "dft", "known_error": "On alloys and other crystals with few anions or none in our tests, it missed measured formation enthalpies by 0.05 eV per atom and volumes by 1.5% on average. Its competing phases and elements may have used any of our builds. Put on one zero, their energies agreed within 0.13 meV per atom in nine of ten, but about one magnetic run in fifty ended in another state."}, "notes": ["A learned potential took the relaxation's first steps, and DFT finished it. No distortion of lower symmetry was looked for, except any that an order of spins or orbitals brings, so the crystal may be unstable against one.", "The values with spin–orbit coupling rest on a further run, with no atom moved. All the others leave it out.", "The hull is built from a list of measured and predicted phases of these elements, in the same method. Most of those were relaxed by a learned potential and then loosely by DFT, which in a few left the potential's cell as it was.", "In our tests the cohesive energies of 22 transition metals missed by 0.4 eV per atom on average, and a compound carries its elements' errors in proportion.", "The states at the Fermi level are averaged over about 0.1 eV.", "A label such as Ru1 counts that element's sites, in the structure's order.", "The formation energy is relative to bcc W, bcc Mo and hcp Ru.", "Our list of phases has no other structure of this formula, so none was compared."], "values": {"formation_energy_eV_per_atom": -0.014, "energy_above_hull_meV_per_atom": 29, "cohesive_energy_eV_per_atom": 6.35, "band_gap_eV": 0.0, "states_at_fermi_level_per_eV_per_atom": 0.71, "unenhanced_sommerfeld_coefficient_mJ_per_K2_per_mol_of_atoms": 1.67, "density_g_per_cm3": 12.77, "volume_Å3_per_atom": 14.32, "magnetic_order": "none", "formation_energy_with_spin_orbit_eV_per_atom": -0.012, "band_gap_with_spin_orbit_eV": 0.0, "states_at_fermi_level_with_spin_orbit_per_eV_per_atom": 0.71, "dimensions_of_bonding": 3, "is_polar": true, "nearest_neighbours_Å": {"Mo–Ru": 2.6, "W–Ru": 2.68}, "neighbours": {"W": "10 Ru at 2.68 to 2.76 Å and 2 Mo at 2.88 Å [anticuboctahedron]", "Mo": "9 Ru at 2.60 to 2.79 Å, 2 Mo at 2.77 Å and 1 W at 2.88 Å [anticuboctahedron]", "Ru1": "2 Mo at 2.63 Å, 8 Ru (4 at 2.69, 2 at 2.72 and 2 at 2.74 Å) and 2 W at 2.76 Å [anticuboctahedron]", "Ru2": "2 W at 2.68 Å, 6 Ru (2 at 2.69, 2 at 2.76 and 2 at 2.77 Å) and 4 Mo (2 at 2.71 and 2 at 2.76 Å) [anticuboctahedron]", "Ru3": "4 Mo (2 at 2.60 and 2 at 2.79 Å), 6 Ru at 2.70 to 2.82 Å and 2 W at 2.71 and 2.75 Å [anticuboctahedron]"}, "lowest_mixture_of_other_formulas": [{"formula": "MoRu3", "space_group": "P6_3/mmc", "share_of_atoms": 0.5, "formation_energy_eV_per_atom": -0.05, "structure_is_from": "the Materials Project"}, {"formula": "WMoRu6", "space_group": "P-6m2", "share_of_atoms": 0.333, "formation_energy_eV_per_atom": -0.051, "structure_is_from": "OQMD"}, {"formula": "WMo", "space_group": "Pm-3m", "share_of_atoms": 0.167, "formation_energy_eV_per_atom": -0.008, "structure_is_from": "OQMD"}], "energy_above_that_mixture_meV_per_atom": 29}, "structure": {"cell": {"a": 5.524, "b": 8.81, "c": 9.415}, "sites": [["W", "4a", 0, 0, 0], ["Mo", "8c", 0, 0.2351, 0.3202], ["Ru", "4a", 0, 0, 0.4925], ["Ru", "8b", 0.25, 0.25, 0.0672], ["Ru", "8d", 0.2444, 0, 0.7457]], "relaxed_in": "r²SCAN", "before_relaxation": {"source": "a calculated one from the Alexandria database", "space_group": "Fmm2", "cell": {"a": 5.552, "b": 8.883, "c": 9.508}, "sites": [["W", "4a", 0, 0, 0], ["Mo", "8c", 0, 0.2358, 0.3237], ["Ru", "4a", 0, 0, 0.495], ["Ru", "8b", 0.25, 0.25, 0.071], ["Ru", "8d", 0.2445, 0, 0.748]]}}, "notes_on_the_results": {"notes": ["No lower state came from starting with parallel or opposed spins."]}, "run_times": {"relaxation_and_ground_state": ["The learned potential PET-MAD, first guess at the structure, which DFT may not use (8 atoms): 15 s on 4 vCPUs (AMD EPYC).", "r²SCAN single point, 7 runs (8 atoms): from 12 s (72 k-points, spin-polarised) to 24 s (768 k-points) on 4 vCPUs (AMD EPYC), summing to 2.2 min.", "r²SCAN single point, 4 runs (spin-polarised, light settings): from 14 s to 18 s (both of those: 16 atoms, 144 k-points) on 16 vCPUs (AMD EPYC), summing to 63 s.", "r²SCAN relaxation, 2 runs (8 atoms): 9 s (7×7×7 k-mesh, 5 steps) and 16 s (768 k-points, 4 steps) on 16 vCPUs (AMD EPYC).", "r²SCAN single point with band energies (8 atoms, 360 k-points, bands at 313 k-points): 14 s on 16 vCPUs (AMD EPYC).", "r²SCAN single point with density of states (8 atoms, 189 k-points, 1,512-point k-mesh for the density of states): 12 s on 16 vCPUs (AMD EPYC).", "r²SCAN+SOC single point with density of states (8 atoms, 189 k-points, 1,512-point k-mesh for the density of states): 34 s on 16 vCPUs (AMD EPYC).", "Together these used 49 vCPU-minutes."]}}